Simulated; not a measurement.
{"reaction": "Ti(C5Me5)(OMe)3 → Ti(OMe)3 + C5Me5", "what": "Loss of C5Me5 from trimethoxo(pentamethylcyclopentadienyl)titanium as a radical, in the gas", "ligands": {"C5Me5": "pentamethylcyclopentadienyl", "OMe": "methoxo"}, "about": "Each species is calculated as one uncharged molecule in vacuum, in its lowest form found, whatever its form in a real solid, liquid or vapour. Molecules are chosen to fill series, and some have never been made.", "series": ["Loss of X from Ti(OMe)3X as a radical, in the gas"], "method": {"program": "The DFT code, in Gaussian basis sets, with all electrons and scalar relativity (X2C).", "structures": "Shapes, conformers and spins were searched with the learned potential OrbMol-v2. The lowest few of each spin were then relaxed in PBE0-D3(BJ), which also gave the harmonic vibrations. That used x2c-TZVPPall on C and H, and the energies' basis on other atoms.", "energies": "Single points on those structures, each with a search for lower electronic states, in x2c-TZVPPall (quadruple zeta from K on) with added diffuse functions, and with no counterpoise correction. Open shells are unrestricted, and so is a singlet where that lowers it. Each species has the spin that is lowest in ωB97M-V, which is the main method. ωB97M(2) is a double hybrid. Its second-order term can fail badly for a partly filled d shell, above all in the first row.", "CCSD(T)": "On restricted Hartree–Fock orbitals, in x2c-TZVPPall, plus MP2's change on going to x2c-QZVPPall with added diffuse functions. Hf to Hg instead have cc-pwCVTZ-PP and cc-pwCVQZ-PP, with core potentials. The valence is correlated, with any shells just under it, and the rest is frozen. It isn't extrapolated to a complete basis.", "thermal_terms": "An ideal gas at 1 bar, of rigid rotors with PBE0-D3(BJ)'s unscaled harmonic vibrations. The entropy of modes under about 100 cm⁻¹ is damped by Grimme's formula. Only one conformer counts, so entropies and free energies of floppy molecules are rough. All the methods share these terms, and the spin–orbit shift.", "charges_and_bond_orders": "Intrinsic charges and spin populations come from the DFT code's own form of intrinsic atomic orbitals, and bond orders are Wiberg–Mayer indices in similar orbitals.", "spin_orbit_coupling": "Only degenerate radicals' first-order lowering is counted, from their PBE0 orbitals, or for a free atom from the DFT code's built-in PBE atom."}, "check_against_measurements": "This reaction counts as unchecked, as the check had too few cases like it. On 30 measured transition metals' bond enthalpies (nearly all to F, Cl or methyl, and none of them to Zr or Hf), ωB97M-V is off by a mean of 18 kJ/mol (4.8%), and passes the marks that were set beforehand.", "check_of_the_search": "Of 139 random reactions that were searched again, with 2.5 times the effort and other random starts, 0 of 263 species and 2 of 32 saddles came out over 4 kJ/mol lower. The largest fall in a barrier was 41 kJ/mol (13%). The reaction enthalpies moved by a mean of 0.1 kJ/mol (0.04%). That leaves out 1 whose repeat hadn't ended.", "doubts": ["Some of these results are doubtful; see the notes after them."], "products_less_reactants": {"enthalpy_at_298_K_kJ_per_mol": {"ωB97M-V": 279.2, "PBE0-D3(BJ)": 276.6, "r²SCAN-D4": 290.2, "ωB97M(2)": 310.4, "CCSD(T)": 313.6}, "agreement": "The 5 values agree on its sign. They span 37 kJ/mol, or 13% of ωB97M-V's.", "its_parts_kJ_per_mol": {"ωB97M-V electronic energy": 291.7, "spin–orbit shift": 0.0, "PBE0-D3(BJ) zero-point energy": -17.2, "heating to 298 K": 4.7}, "PBE0-D3(BJ)_entropy_at_298_K_J_per_mol_K": 230, "ωB97M-V_Gibbs_energy_at_1_bar_kJ_per_mol": {"298 K": 211, "500 K": 165, "700 K": 121}, "D3(BJ)_dispersion's_part_of_PBE0's_value_kJ_per_mol": 43.5}, "the_broken_bond_in_PBE0-D3(BJ)": {"ligand": "C5Me5", "binds": "by 5 of its 5 possible donor atoms", "distances_Å": {"Ti–C": [2.358, 2.367, 2.377, 2.389, 2.402]}, "sum_of_those_bonds'_orders": 1.1, "ligand's_intrinsic_charge_e": -0.28, "ligand's_Bader_charge_e": -0.39, "electronic_energy_to_part_the_unrelaxed_fragments_kJ_per_mol": 404, "their_relaxation_afterwards_kJ_per_mol": {"the rest": -96, "the ligand": -19}}, "ceilings_on_the_rate": {"method": "A rough ceiling, as no path was searched: the equilibrium constant, times the rate at which the two products would rejoin if every collision of hard spheres 5 Å across did so, and at most kT/h. A barrier to rejoining, a change of spin or the need to line up makes the real rate lower, perhaps by powers of ten. It's the forward rate alone, in the high-pressure limit, so a small molecule at a reactor's pressure can be far slower, and a surface far faster. The rates aren't checked against measurements, and an error of 10 kJ/mol changes one 8-fold at 300 °C. The methods share their entropies, whose error can be tenfold too, and isn't in the spread.", "200 °C": {"log10_of_the_rate_per_s": {"ωB97M-V": -9.2, "PBE0-D3(BJ)": -8.9, "r²SCAN-D4": -10.5, "ωB97M(2)": -12.7, "CCSD(T)": -13.0}, "spread_across_methods_in_powers_of_ten": 4.1, "in_ωB97M-V": {"set_by": "the products' parting", "ΔH_kJ_per_mol": 278, "log10_of_the_prefactor_of_exp(−ΔH/RT)_per_s": 21.5}}, "300 °C": {"log10_of_the_rate_per_s": {"ωB97M-V": -4.0, "PBE0-D3(BJ)": -3.7, "r²SCAN-D4": -5.0, "ωB97M(2)": -6.8, "CCSD(T)": -7.1}, "spread_across_methods_in_powers_of_ten": 3.4, "in_ωB97M-V": {"set_by": "the products' parting", "ΔH_kJ_per_mol": 277, "log10_of_the_prefactor_of_exp(−ΔH/RT)_per_s": 21.3}}, "400 °C": {"log10_of_the_rate_per_s": {"ωB97M-V": -0.3, "PBE0-D3(BJ)": -0.1, "r²SCAN-D4": -1.1, "ωB97M(2)": -2.7, "CCSD(T)": -2.9}, "spread_across_methods_in_powers_of_ten": 2.9, "in_ωB97M-V": {"set_by": "the products' parting", "ΔH_kJ_per_mol": 276, "log10_of_the_prefactor_of_exp(−ΔH/RT)_per_s": 21.1}}}, "species": [{"species": "Ti(C5Me5)(OMe)3", "name": "trimethoxo(pentamethylcyclopentadienyl)titanium", "formula": "C13H24O3Ti", "spin": "singlet", "starts_relaxed": {"by the learned potential": 32, "by DFT, until clearly higher": 2}, "in_PBE0-D3(BJ)": {"bonds_to_the_centre": [{"ligand": "C5Me5", "count": 1, "binds": "by 5 of its 5 possible donor atoms", "distances_Å": {"Ti–C": [2.358, 2.367, 2.377, 2.389, 2.402]}, "sum_of_those_bonds'_orders": 1.1, "ligand's_intrinsic_charge_e": -0.28}, {"ligand": "OMe", "count": 1, "distances_Å": {"Ti–O": 1.815}, "bond_order": 0.94, "relaxed_force_constant_N_per_m": 290, "ligand's_intrinsic_charge_e": -0.38}, {"ligand": "OMe", "count": 1, "distances_Å": {"Ti–O": 1.796}, "bond_order": 0.98, "relaxed_force_constant_N_per_m": 346, "ligand's_intrinsic_charge_e": -0.36}, {"ligand": "OMe", "count": 1, "distances_Å": {"Ti–O": 1.844}, "bond_order": 0.87, "relaxed_force_constant_N_per_m": 297, "ligand's_intrinsic_charge_e": -0.41}], "angles_degrees": {"C5Me5–Ti–O": [110, 118, 119], "O–Ti–O": [101, 103, 105]}, "centre's_charge_e": {"intrinsic": 1.42, "Bader": 2.17}, "dipole_moment_D": 1.41, "highest_filled_level_eV": -6.17, "orbital_gap_eV": 5.64, "zero_point_energy_kJ_per_mol": 913.7, "entropy_at_298_K_J_per_mol_K": 678, "strongest_harmonic_infrared_bands_[cm⁻¹,km/mol]": [[589, 265], [1166, 206], [1188, 282], [1223, 304], [2993, 322]], "atoms_Å": "Ti 0.000 0.000 0.000; C 2.021 2.386 1.408; C 1.768 1.617 0.161; C 0.890 2.023 -0.877; C 0.081 3.274 -0.857; C 0.945 1.048 -1.901; C 0.250 1.075 -3.219; C 1.834 0.025 -1.482; C 2.190 -1.175 -2.292; C 2.348 0.383 -0.209; C 3.350 -0.378 0.591; H 2.470 3.357 1.180; H 2.701 1.854 2.073; H 1.089 2.557 1.949; H -0.403 3.409 0.112; H -0.696 3.267 -1.620; H 0.711 4.151 -1.034; H -0.343 0.173 -3.385; H 0.977 1.146 -4.032; H -0.417 1.932 -3.302; H 1.314 -1.610 -2.777; H 2.900 -0.913 -3.083; H 2.654 -1.951 -1.684; H 4.346 0.061 0.487; H 3.416 -1.416 0.268; H 3.103 -0.379 1.654; C -2.618 0.800 -1.266; O -1.590 -0.046 -0.874; H -2.407 1.266 -2.235; H -2.780 1.600 -0.534; H -3.550 0.233 -1.364; C 0.925 -2.877 0.786; O 0.245 -1.716 0.469; H 0.214 -3.670 1.039; H 1.590 -2.729 1.644; H 1.531 -3.228 -0.058; C -1.503 0.325 2.389; O -0.498 0.841 1.563; H -2.451 0.210 1.850; H -1.668 1.004 3.231; H -1.227 -0.658 2.788"}}, {"species": "Ti(OMe)3", "name": "trimethoxotitanium", "formula": "C3H9O3Ti", "spin": "doublet", "⟨S²⟩_in_ωB97M-V": 0.752, "starts_relaxed": {"by the learned potential": 32, "by DFT, until clearly higher": 1}, "in_PBE0-D3(BJ)": {"bonds_to_the_centre": [{"ligand": "OMe", "count": 3, "distances_Å": {"Ti–O": 1.791}, "bond_order": 0.95, "relaxed_force_constant_N_per_m": 405, "ligand's_intrinsic_charge_e": -0.42}], "angles_degrees": {"O–Ti–O": [120]}, "centre's_charge_e": {"intrinsic": 1.25, "Bader": 1.92}, "centre's_intrinsic_spin_population": 1.07, "dipole_moment_D": 0.03, "highest_filled_level_eV": -5.28, "orbital_gap_eV": 4.35, "zero_point_energy_kJ_per_mol": 325.9, "entropy_at_298_K_J_per_mol_K": 468, "strongest_harmonic_infrared_bands_[cm⁻¹,km/mol]": [[206, 29], [620, 308], [1226, 1595], [3004, 346], [3072, 224]], "atoms_Å": "Ti 0.000 0.000 0.000; C -2.949 -1.004 0.613; O -1.660 -0.564 0.366; H -2.949 -1.786 1.380; H -3.402 -1.415 -0.295; H -3.578 -0.181 0.968; C 1.342 -0.716 -2.787; O 0.753 -0.405 -1.573; H 0.824 -1.552 -3.268; H 2.392 -0.996 -2.649; H 1.306 0.144 -3.464; C 1.593 1.722 2.140; O 0.903 0.973 1.202; H 1.479 2.792 1.937; H 2.661 1.483 2.119; H 1.217 1.525 3.150"}}, {"species": "C5Me5", "name": "pentamethylcyclopentadienyl radical", "formula": "C10H15", "smiles": "C[C]1C(C)=C(C)C(C)=C1C", "spin": "doublet", "⟨S²⟩_in_ωB97M-V": 0.767}], "notes_on_the_results": {"doubts": ["ωB97M-V's reaction energy is 34 kJ/mol below CCSD(T)'s 326 (both electronic), so the main value is unsure."]}, "run_times": ["search over shapes, conformers and spins, with the learned potential OrbMol-v2, 3 runs (16 to 41 atoms): 55 to 385 s each on 4 vCPUs (AMD EPYC).", "PBE0-D3(BJ) relaxations and vibrations, in the DFT code (41 atoms): 743 s on 16 vCPUs (AMD EPYC).", "single points in four functionals, with PBE0's charges and bond orders, in the DFT code (41 atoms): 327 s on 16 vCPUs (AMD EPYC).", "PBE0-D3(BJ) relaxations and vibrations, in the DFT code, 2 runs (16 to 25 atoms): 177 to 180 s each on 8 vCPUs (AMD EPYC).", "single points in four functionals, with PBE0's charges and bond orders, in the DFT code, 2 runs (16 to 25 atoms): 133 to 165 s each on 8 vCPUs (AMD EPYC).", "CCSD(T) in a triple-zeta basis, and MP2 in a quadruple-zeta one, in the DFT code, 2 runs (25 to 41 atoms): 71 to 223 s each on one H200.", "CCSD(T) in a triple-zeta basis, and MP2 in a quadruple-zeta one, in the DFT code, in which at least one calculation stopped for want of memory (16 atoms): 215 s on 16 vCPUs (AMD EPYC).", "CCSD(T) in a triple-zeta basis, and MP2 in a quadruple-zeta one, in the DFT code (16 atoms): 926 s on 32 vCPUs (AMD EPYC).", "PBE0-D3(BJ) single points of the two unrelaxed fragments, in the DFT code (16 atoms): 20 s on 16 vCPUs (AMD EPYC)."]}